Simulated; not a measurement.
{"formula": "BiScO3", "space_group": "R3c", "property": "elastic stiffness", "method": {"name": "r²SCAN, from the stresses under strains of about 1% with the atoms relaxed, at 0 K", "program": "dft", "known_error": "In our tests of r²SCAN on semiconductors and insulators without moments, the bulk modulus was typically 6% from the measured one (167 crystals), and the shear modulus 4%, mostly too high (57)."}, "notes": ["The constants are the independent ones, in Voigt's notation, with x along a and y in the plane of a and b.", "The first three moduli are a polycrystal's, as Hill's means of Reuss's and Voigt's bounds, and they give the sound speeds and the Debye temperature. The hydrostatic bulk modulus is a single crystal's, in the limit of zero pressure. The minimum conductivity is Cahill's estimate of what vibrations alone would carry in the same solid fully disordered, at high temperature, and isn't the crystal's.", "An elastically stable crystal can still have unstable vibrations.", "The values leave out spin–orbit coupling.", "The remaining notes are on the crystal's structure and ground state.", "With spin–orbit coupling a gap in r²SCAN is usually too narrow, so it needn't be nearer the real one than the gap without."], "structure": {"cell": {"a": 5.756, "c": 14.423}, "sites": [["Bi", "6a", 0, 0, 0], ["Sc", "6a", 0, 0, 0.2148], ["O", "18b", 0.1013, 0.359, 0.2772]], "relaxed_in": "r²SCAN", "starting_structure": "a calculated one from the Materials Project"}, "values": {"bulk_modulus_GPa": 84.4, "shear_modulus_GPa": 42.5, "young_modulus_GPa": 109, "poisson_ratio": 0.28, "elastically_stable": true, "elastic_constants_GPa": {"C11": 183, "C12": 87.5, "C13": 31.8, "C33": 125, "C44": 38.3, "C14": 18.8}, "density_g_per_cm3": 7.27, "hydrostatic_bulk_modulus_GPa": 80.7, "bulk_modulus_bounds_GPa": [80.7, 88.1], "shear_modulus_bounds_GPa": [37.5, 47.5], "universal_anisotropy_index": 1.4, "bulk_over_shear_modulus": 1.99, "young_moduli_along_x_y_z_GPa": [118, 118, 117], "linear_compressibilities_along_x_y_z_per_TPa": [2.93, 2.93, 6.53], "longitudinal_sound_speed_km_per_s": 4.4, "transverse_sound_speed_km_per_s": 2.42, "mean_sound_speed_km_per_s": 2.7, "debye_temperature_K": 335, "minimum_lattice_thermal_conductivity_W_per_m_K": 0.89}, "ground_state": {"method": "r²SCAN", "program": "dft", "energy_above_hull_meV_per_atom": 27, "magnetic_order": "none"}, "notes_on_the_results": {"notes": ["The remaining notes are on the crystal's structure and ground state.", "Without spin–orbit coupling, a wide gap in r²SCAN of an oxide of Bi is typically within about 10% of the measured edge of absorption."]}, "run_times": {"this_property": ["r²SCAN relaxation in a fixed cell for the elastic constants, 4 runs (10 atoms, 5×5×5 k-mesh): from 9 s (2 steps) to 40 s (5 steps) on 4 vCPUs (Intel Xeon), summing to 2.1 min.", "r²SCAN relaxation in a fixed cell for the elastic constants (10 atoms, 5×5×5 k-mesh, 5 steps): 12 s on 16 vCPUs (Intel Xeon).", "Together these used 12 vCPU-minutes."]}}